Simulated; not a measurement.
{"formula": "La2AlSb4", "space_group": "P-4m2", "property": "plasma frequency and Fermi velocity", "method": {"name": "r²SCAN+rVV10", "program": "The DFT code and BoltzTraP2 26.3.1", "known_error": "In our tests on 28 metals, its plasma frequencies missed the measured ones by 13% in the median and were mostly too high, most of all in the magnets Fe and FeSn, at 1.7 and 2.6 times the measured."}, "notes": ["BoltzTraP2 interpolated the bands from 252 irreducible k-points. The sums over the Fermi surface are at 300 K, without spin–orbit coupling. The plasma frequency is Drude's, unscreened. All electrons are taken to have one mean free path λ, which isn't calculated. Correlations that make electrons heavier are left out."], "structure": {"cell": {"a": 4.389, "c": 10.658}, "sites": [["La", "2g", 0, 0.5, 0.2639], ["Al", "1a", 0, 0, 0], ["Sb", "1c", 0.5, 0.5, 0.5], ["Sb", "1d", 0, 0, 0.5], ["Sb", "2g", 0, 0.5, 0.8505]], "relaxed_in": "r²SCAN+rVV10", "starting_structure": "a calculated one from the Alexandria database"}, "values": {"plasma_frequency_eV": 4.12, "rms_fermi_velocity_1e5_m_per_s": 8.41, "resistivity_times_mean_free_path_1e-16_ohm_m2": 28.2, "lowest_plasma_frequency_eV": 1.29, "highest_plasma_frequency_eV": 4.97, "resistivity_times_mean_free_path_along_best_axis_1e-16_ohm_m2": 19.9, "resistivity_times_mean_free_path_along_worst_axis_1e-16_ohm_m2": 171}, "ground_state": {"method": "r²SCAN+rVV10", "program": "dft", "energy_above_hull_meV_per_atom": 31, "magnetic_order": "none"}, "notes_on_the_results": {"notes": ["The plasma frequency is 4.97 eV in the ab plane and 1.29 along c, with a root mean square of 4.12. On their own k-mesh, these sums have 0.27 states per eV and atom at the Fermi level.", "The resistivity times λ is 19.9 × 10⁻¹⁶ Ω m² in the ab plane and 171 along c, with a harmonic mean of 28.2."]}, "run_times": {"this_property": ["r²SCAN+rVV10 single point with band energies (7 atoms, 256 k-points, bands at 50 k-points): 23 s on 4 vCPUs (AMD EPYC).", "r²SCAN+rVV10 single point with band energies, 4 runs (7 atoms, 256 k-points): from 13 s (bands at 252 k-points) to 21 s (bands at 320 k-points) on 16 vCPUs (AMD EPYC), summing to 66 s.", "BoltzTraP2, band interpolation and Boltzmann transport, 3 runs (7 atoms): from 3 s (2 bands, 50 irreducible k-points) to 4 s (3 bands, 252 irreducible k-points) on 4 vCPUs, summing to 11 s.", "Together these used 20 vCPU-minutes."]}}